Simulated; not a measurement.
{"step": "Ir(C2H4)2(Cp)* → Ir(cyclo[CCHCHCHCH])(C2H4)2* + H*", "covered_by": "O*, 12 in the cell, or 7.4 a nm²", "abbreviations": {"Cp": "cyclopentadienyl, C5H5"}, "face": "Ir(111)", "about": "Part of a network of reactions for the thermal atomic layer deposition of Ir on itself. The slab was cut from the crystal at rev-vdW-DF2's lattice (a = 3.859 Å), and is 11.1 Å thick, with its lowest 67% of atoms held. In rev-vdW-DF2's tests of this slab with Cl, CO and an adatom, a finer k-mesh than the energies' moved an energy of adsorption by up to 0.02 eV (1.0%), a wider cell (where the site was the same) by 0.05 eV (2.3%), and more held layers by 0.06 eV (2.9%), where the percentages are of those energies' mean size.", "method": "Plane-wave PAW DFT in our DFT code. rev-vdW-DF2 made the structures and vibrations, from starts that learned potentials proposed, and r²SCAN+rVV10, optB88-vdW and RPBE are single points on those structures. optB88-vdW is close kin to rev-vdW-DF2, so their agreement shows little. RPBE has no dispersion, so it binds large fragments too weakly, to the slab and to each other. A star marks what is adsorbed. Energies are electronic, with no zero-point energy unless they say so. PET-MAD ran with D3 dispersion. The slab is Ir150, with its lowest 100 atoms held, in a cell of 1.61 nm² by 32.5 Å, with a dipole correction. Its k-mesh is 2×2 shifted for structures and 3×3 shifted for energies, which are extrapolated from a Gaussian smearing of 0.2 eV. Each energy had a search for lower electronic states. rev-vdW-DF2's also tested for a magnet, and the other methods have spin only where it found one. In a bond or a structure the slab's atoms are marked (s) and the layer's (l), and z is from the slab's highest atom under the layer alone. Atoms count as bonded within 1.22 times the sum of their covalent radii plus 0.1 Å, and hollows of different stacking aren't told apart. Wavenumbers are with the slab held still, so by the reduced mass the stretch of a bond to one of its atoms is too low, by up to about half where that atom is much the lighter. The layer is held still too, so the stretch of a heavy atom's bond to one of its light atoms can be several times too low. The layer's copies are spectators, and whatever the equation names is added to them. Every structure has that same count, which stay whole on the slab but are arranged anew, and its energy is taken against the layer alone, as its own search arranged it, which needn't be the lowest way. What is added can squeeze the spectators into the rest of a small cell, which can cost more than on a wide face at this coverage. Only a metal atom that is added, bare or in a complex, may bond to spectators, and not if one of its ligands is their like. Any other bond to one counts as another species, and so as another step. Whether such a layer would form, or last at a process's temperature, isn't tested here. Each reactant and product is at its lowest found, in a cell of its own with the whole layer. But Ir(C2H4)2(Cp)* was sought by landing the free molecule, so a lower form may lie behind a barrier. A path may pass through such a form, and the values still count from the given one.", "the_layer_alone_in_rev-vdW-DF2": {"copies_by_their_bonds": {"O to 3 Ir": 12}}, "search": "The learned potential PET-MAD began 18 scans and 40 guesses with the bonds half made, tried tops in 64 further arrangements of the spectators, and refined the lowest. Another search began from a low pose of Ir(C2H4)2(Cp)* that DFT had relaxed, and DFT also tried pulling that apart. DFT tried only the lowest few paths, and a lower one may exist. Moves between sites, of the spectators too, are taken to be faster than the step.", "known_errors": ["Against 15 barriers of small molecules on Ru, Rh, Ir and NiAl, derived from measurements (three are those of functionals that match molecular beams, one of them RPBE), the mean absolute error was 0.41 eV (46% of the mean size) in rev-vdW-DF2, 0.50 (55%) in r²SCAN+rVV10, 0.35 (39%) in optB88-vdW and 0.16 (18%) in RPBE. On average rev-vdW-DF2 put the 7 from the gas 0.56 eV (77%) too low, the 5 splittings on the surface 0.29 eV (31%) too low and the 3 recombinations 0.28 eV (22%) too high. In rev-vdW-DF2, 29 differences between them of over 0.2 eV (0.87 on average) were 58% off, and 86% had the right sign. So rev-vdW-DF2 missed our pass mark (0.2 eV and 25%, with differences under 50% off and 85% right in sign). RPBE met it. Trends between faces are barely tested. No measured case had a halogen, a precursor or a large ligand, or was on Mo or a silicide.", "In all 26 whole reactions that were checked against tabulated enthalpies (of metal halides, carbonyls and RuO₄), all four methods put the way from the gaseous precursor to the film too far uphill, by a mean 1.6 to 1.9 eV a molecule (47% to 57% of the mean size). Their spread doesn't show this error, and how it's shared among the steps is unknown.", "That check is of clean faces. Among spectators only two values were checked, water's binding among O on Ru and CO's barrier to burning among O on Rh (with 0.44 of a layer, against the measured 0.5), and the mean absolute error was 0.18 eV (20% of the mean size) in rev-vdW-DF2, 0.33 (37%) in r²SCAN+rVV10, 0.18 (21%) in optB88-vdW and 0.27 (30%) in RPBE. These are too few for a pass.", "A lower arrangement may exist. A fragment that is no step's reactant has seldom had such a start.", "Of 161 random states and tops on covered faces, a search twice as long from another seed found one lower by over 0.1 eV for 29 (18%), by 1.12 eV at most, and only a higher one for 25. It found one for 1 of the 2 that had none.", "In 14 random cases with no spin in the narrower cells, VASP's r²SCAN+rVV10 gave the saddles' heights over their two ends within 0.008 eV of this program's on average (1.0% of their mean size), and 0.04 eV at worst."], "outcome": "On the lowest proposed path DFT couldn't converge this step's saddle, so the barrier is only an estimate, which may be too high or too low. The top is no stationary point: DFT relaxed it with its reacting coordinates held where PET-MAD's path was highest, and with springs on any other bond within the adsorbate that was about to part. ", "in_rev-vdW-DF2": {"apart": {"Ir(C2H4)2(Cp)*": "C to 1 Ir"}, "at_the_top": {"bonds_to_the_slab_Å": {"C18–Ir(s)": [2.07]}, "own_bonds_Å": {"Ir1–C2": 2.15, "Ir1–C5": 2.15, "C2–C5": 1.42, "Ir1–C8": 2.14, "Ir1–C11": 2.15, "C8–C11": 1.42, "Ir1–C14": 2.31, "Ir1–C16": 2.21, "C14–C16": 1.43, "Ir1–C18": 2.2, "C16–C18": 1.48, "Ir1–H19": 1.98, "Ir1–C20": 2.19, "C18–C20": 1.48, "Ir1–C22": 2.29, "C14–C22": 1.42, "C20–C22": 1.43}, "bader_charge_e": 0.44, "bader_charges_e": {"Ir1": 0.59, "C2": -0.1, "C5": -0.1, "C8": -0.08, "C11": -0.1, "C14": -0.06, "C16": -0.11, "C18": -0.2, "C20": -0.11, "C22": -0.06}, "work_function_eV": {"the_layer_alone": 6.26, "with_it": 4.84}, "wavenumbers_cm-1": "689i 335i 31 46 78 87 93 129 150 167 206 222 228 240 309 348 410 424 427 518 533 559 612 748 766 773 806 809 814 817 824 856 887 911 913 916 964 981 985 994 996 1034 1055 1098 1121 1182 1187 1193 1202 1256 1318 1379 1402 1421 1428 1473 1483 3021 3026 3027 3030 3094 3101 3118 3120 3122 3130 3142 3163", "to_the_nearest_spectators_Å": ["H17–O(l) 2.08", "H21–O(l) 2.23", "H7–O(l) 2.27"]}}, "notes": ["On the clean face's lowest proposed path DFT found no saddle, as it only falls towards the products, so there is no top to compare.", "In RPBE the reactant lies above the free molecule at this structure, so barriers and rates from that state mean little there."], "doubts": ["The barrier to getting through the layer from the gas has no estimate here, and may be what limits this step."], "run_times": ["a search for a fragment's layers with the learned potential PET-MAD (179 atoms): 2,130 s on 16 vCPUs (AMD EPYC).", "anneals by molecular dynamics, and relaxations with a learned potential, and not DFT (162 atoms): 146 s on one shared H100.", "relaxations with a learned potential, and not DFT (162 atoms): 1 s on one shared H100.", "rev-vdW-DF2 relaxation of a slab in our DFT code, 4 runs (162 atoms): 179 to 242 s each on 16 vCPUs (AMD EPYC).", "a run of our DFT code that needed more memory, 3 runs (162 to 185 atoms): 199 to 332 s each on 16 vCPUs (AMD EPYC).", "rev-vdW-DF2 single point on a slab in our DFT code, with a search for lower electronic states, 3 runs (162 to 185 atoms): 723 to 815 s each on 32 vCPUs (AMD EPYC, Intel Xeon).", "a search for a fragment's poses with the learned potential PET-MAD (173 atoms): 1,392 s on 16 vCPUs (AMD EPYC).", "a search for a step's saddles with the learned potential PET-MAD, 3 runs (173 to 185 atoms): 2,636 to 4,069 s each on 16 vCPUs (AMD EPYC, Intel Xeon).", "a search for a fragment's poses among spectators with the learned potential PET-MAD (185 atoms): 853 s on 16 vCPUs (Intel Xeon).", "rev-vdW-DF2 search for a saddle and its ends in our DFT code, with the learned potential PET-MAD choosing the steps, 3 runs (185 atoms): 10,974 to 38,629 s each on 16 vCPUs (Intel Xeon).", "r²SCAN+rVV10 single point on a slab in our DFT code, with a search for lower electronic states, 2 runs (162 to 185 atoms): 968 to 1,370 s each on 16 vCPUs (AMD EPYC, Intel Xeon).", "optB88-vdW single point on a slab in our DFT code, with a search for lower electronic states, 2 runs (162 to 185 atoms): 267 to 422 s each on 16 vCPUs (AMD EPYC, Intel Xeon).", "RPBE single point on a slab in our DFT code, with a search for lower electronic states, 2 runs (162 to 185 atoms): 201 to 319 s each on 16 vCPUs (AMD EPYC, Intel Xeon).", "rev-vdW-DF2 single point on a slab in our DFT code, with a search for lower electronic states (162 atoms): 91 s on 16 vCPUs (AMD EPYC).", "rev-vdW-DF2 force constants of an adsorbate by finite differences in our DFT code, 4 runs (185 atoms): 2,172 to 2,841 s each on 16 vCPUs (AMD EPYC, Intel Xeon)."]}